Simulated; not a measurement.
{"formula": "K2LaPu3O12", "space_group": "C2/m", "property": "orbital make-up of the electronic states", "method": {"name": "r²SCAN+U (U = 1 eV on Pu), with Löwdin's projections of the states", "program": "dft", "known_error": "We haven't tested it with a U on an f shell, and without a U another choice of orbitals often changes a share by 10 to 60% of itself, and typically moves a centre by 0.1 eV, or by 0.3 for an early metal's d and 0.7 for a metal's p."}, "notes": ["The DFT code projects the states on free atoms' orbitals, made orthogonal by Löwdin's method, and our own script averages over energy, so counts and shares are approximate.", "A shell's centre is the mean energy of the middle 80% of its filled states, over all its element's atoms, and its marks are the means around their 10% and 90% points. Its count includes its share of the bonds, so a formally empty shell has one too.", "What a shell has below the lowest energy that is counted, as in the 2s bands of N, O and F, is left out, so its count can be short.", "Energies are from the valence-band top, and states are counted down to −12 eV, or −17 for K 3p. A shell may have gaps between its marks, so its centre is a mean and needn't be a level. Weight in a distant band can pull a mark far out, and the centre too.", "The U lowers the filled states of the shell that it acts on and raises the empty ones, so these figures depend on its size.", "In reality the 5f states of Pu are much changed by spin–orbit coupling and by correlation, which are left out, so their figures are only a rough guide.", "The shares of the highest filled and the lowest empty state are means over any states that are degenerate with them. Those within 0.3 eV can differ, since a flatter band nearby can outweigh that state.", "The rest of the states lies in shells that aren't named, such as most elements' outer s, or in no orbital, as between the atoms. Most metals' empty p shells aren't projected on, so their neighbours' counts and shares take in part of that weight.", "The d shells of La and Pu are wide enough to take in part of the neighbours' states, so their weight in the filled states can be too high.", "The f shell of La is empty in the free atom, so its count is mixed in from other states, and its weight in the filled states depends much on the projection.", "The remaining notes are on the crystal's structure and ground state.", "With spin–orbit coupling a gap in r²SCAN+U is usually too narrow, so it needn't be nearer the real one than the gap without.", "r²SCAN+U can choose the wrong magnetic order, or give one to a crystal that really has none.", "With a U, an order of the f orbitals can distort a crystal far more than it really does."], "caution": "The crystal's structure or ground state is in some doubt; see the notes after the results.", "structure": {"cell": {"a": 11.62, "b": 8.043, "c": 7.156, "beta": 116.18}, "sites": [["K", "4i", 0.4032, 0, 0.6316], ["La", "2a", 0, 0, 0], ["Pu", "2c", 0, 0, 0.5], ["Pu", "4e", 0.25, 0.25, 0], ["O", "4i", 0.1509, 0, 0.4832], ["O", "4i", 0.2412, 0, 0.1105], ["O", "8j", 0.0597, 0.1753, 0.7429], ["O", "8j", 0.147, 0.2978, 0.1229]], "relaxed_in": "r²SCAN+U (U = 1 eV on Pu)", "starting_structure": "a calculated one from the Alexandria database"}, "values": {"filled_shells": {"K 3p": {"electrons_per_atom": 6.0, "centre_eV": -12.51, "lower_mark_eV": -13.0, "upper_mark_eV": -12.3}, "La 5d": {"electrons_per_atom": 1.0, "centre_eV": -3.19, "lower_mark_eV": -4.5, "upper_mark_eV": -1.3}, "La 4f": {"electrons_per_atom": 0.2, "centre_eV": -1.95, "lower_mark_eV": -3.7, "upper_mark_eV": -0.9}, "Pu 6d": {"electrons_per_atom": 1.5, "centre_eV": -3.9, "lower_mark_eV": -4.7, "upper_mark_eV": -2.4}, "Pu 5f": {"electrons_per_atom": 4.7, "centre_eV": -2.31, "lower_mark_eV": -3.6, "upper_mark_eV": -0.8}, "O 2p": {"electrons_per_atom": 4.5, "centre_eV": -2.83, "lower_mark_eV": -4.4, "upper_mark_eV": -1.0}}, "shares_within_0.3_eV_of_the_valence_band_top_percent": {"O 2p": 49, "Pu 5f": 46, "La 5d": 1, "the rest": 3}, "shares_within_0.3_eV_of_the_conduction_band_bottom_percent": {"Pu 5f": 85, "O 2p": 11, "La 5d": 1, "Pu 6d": 1, "the rest": 3}, "shares_of_the_highest_filled_state_percent": {"O 2p": 52, "Pu 5f": 44, "La 4f": 1, "the rest": 4}, "shares_of_the_lowest_empty_state_percent": {"Pu 5f": 94, "O 2p": 3, "La 5d": 2, "the rest": 1}, "other_spins_edge_below_the_valence_band_top_eV": 0.57, "other_spins_edge_above_the_conduction_band_bottom_eV": 0.14, "top_and_bottom_have_opposite_spins": false}, "ground_state": {"method": "r²SCAN+U", "program": "dft", "energy_above_hull_meV_per_atom": 103, "magnetic_order": "ferrimagnetic", "kind_of_order_is_decided_in_this_method": false}, "notes_on_the_results": {"notes": ["The highest energy at which K 3p holds most of the states is −12.23 eV, and the next band begins 7.20 eV above that.", "The remaining notes are on the crystal's structure and ground state.", "The crystal's relaxation began in space group R-3m with 18 atoms in the primitive cell, and didn't keep that symmetry.", "The ground state's moments on plutonium are the spins alone, without the orbital moments that spin–orbit coupling brings. The real moments on plutonium, and their order, may be quite different, or they may vanish.", "The magnetic order is undecided, since the lowest states are too close to rank with confidence.", "The gap depends on the order: in r²SCAN+U and on the same k-points, another state, with opposed spins and no net moment, has a gap that is 0.12 eV wider.", "The electrons with a U may settle in several states, and this is the lowest that a search found in this cell."]}, "run_times": {"this_property": ["r²SCAN+U single point with density of states (18 atoms, 4×4×4 k-mesh, 9×9×9 k-mesh for the density of states, spin-polarised): 2.4 min on 16 vCPUs (Intel Xeon)."]}}